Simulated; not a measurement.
{"formula": "KIn(TeO3)2", "space_group": "Pnma", "property": "an insulator's band gap by Slater's half-occupation idea, a semilocal stand-in for GW", "method": {"name": "the DFT-1/2 method, starting from the crystal as relaxed in r²SCAN", "program": "VASP 6.6.1; Quantum ESPRESSO 7.5 for the free atoms' tabulated potentials", "run_in": "PBEsol-1/2", "in_general": "Ferreira, Marques and Teles's method (2008) adds to PBEsol the change in an atom's potential on losing half an electron, cut off to give the widest gap. It is self-consistent, without spin–orbit coupling. Against Tran and Blaha's measured gaps (2017), ours average 0.3 eV too wide for 32 semiconductors (at worst 1.0), and too narrow for five wide-gap oxides (0.5), seven wide-gap halides (1.0), and copper(I) oxide and halides (0.9). Quantum ESPRESSO's atomic code gives that change in the potential, and VASP the levels. Our own scripts trim the change, add it to the PAW data, choose the shells and radii, and find the band edges.", "caveats": ["Its base functional and its rule for d shells were kept here partly because the alternatives overshot measured gaps further, and this crystal may have been among those compared."]}, "values": {"band_gap_in_PBEsol-1/2_in_eV": 4.09, "excess_of_the_least_direct_gap_over_the_band_gap_in_PBEsol-1/2_in_eV": 0}, "structure": {"cell": {"a": 13.387, "b": 5.852, "c": 8.313}, "sites": [["K", "4c", 0.129, 0.25, 0.0024], ["In", "4c", 0.4064, 0.25, 0.7891], ["Te", "4c", 0.1978, 0.25, 0.5122], ["Te", "4c", 0.4255, 0.25, 0.2137], ["O", "4c", 0.3363, 0.25, 0.5531], ["O", "4c", 0.4878, 0.25, 0.012], ["O", "8d", 0.0051, 0.5078, 0.8064], ["O", "8d", 0.2023, 0.005, 0.3676]], "relaxed_in": "r²SCAN", "starting_structure": "a measured one from the Crystallography Open Database"}, "notes_on_the_results": {"notes": ["Band gap in PBEsol-1/2, by VASP, on the structure that r²SCAN gave: 4.09 eV, direct, at Γ.", "In plain PBEsol, the valence top's projection on the atoms' orbitals is 74% O p and 14% Te p. Half an electron was taken from O 2p.", "The radius was scanned on a coarser k-mesh, where plain PBEsol gives a gap of 2.97 eV. With O 2p's potential cut off at 1.24, 1.45 and 1.70 Å, the gap is 3.92, 4.08 and 3.99 eV, so 1.48 Å was taken, at the peak of a curve through those.", "With the correction, Te 5p holds 17% of the top on that mesh, short of the quarter from which a shell is corrected. Correcting it too, with a quarter of an electron from each bonded shell, would give 3.64 eV there, in place of 4.09. With the correction, Te 5s holds 15% of the top on that mesh, short of the quarter from which a shell is corrected. Correcting it too would give 4.38 eV there, in place of 4.09. That threshold is only a convention, and a like crystal may fall on its other side.", "With the correction, the projection is 65% O p, 17% Te p and 15% Te s at the valence top, and 39% Te p, 38% O p and 17% Te d at the conduction bottom.", "Band gap in r²SCAN itself, by our DFT code in the ground state: 3.35 eV, direct, at Γ."]}, "run_times": {"this_calculation": ["VASP, PBEsol-1/2 ground state and band-edge search, with the coarser runs that choose the correction (40 atoms, 18 k-points): 67 min on 16 vCPUs (AMD EPYC)."]}}